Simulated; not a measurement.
{"formula": "Ba4Cu3Au", "space_group": "Pmm2", "property": "orbital make-up of the electronic states", "method": {"name": "r²SCAN, with Löwdin's projections of the states", "program": "our DFT code", "known_error": "In our tests on 61 crystals, our DFT code and VASP agreed within 0.05 eV on a centre and 1 point on a share nine times in ten, but another choice of orbitals often changes a share by 10 to 60% of itself, and typically moves a centre by 0.1 eV, or by 0.3 for an early metal's d and 0.7 for a metal's p."}, "notes": ["Our DFT code projects the states on free atoms' orbitals, made orthogonal by Löwdin's method, and our own script averages over energy, so counts and shares are approximate.", "A shell's centre is the mean energy of the middle 80% of its filled states, over all its element's atoms, and its marks are the means around their 10% and 90% points. Its count includes its share of the bonds, so a formally empty shell has one too.", "Energies are from the Fermi level, and states are counted down to −12 eV, or −17 for Ba 5p. A shell may have gaps between its marks, so its centre is a mean and needn't be a level. Weight in a distant band can pull a mark far out, and the centre too.", "Densities of states are of both spins, and are converged to about 5%, except beside narrow peaks and in dips. Those at the Fermi level are averaged over about 0.1 eV, so beside a steep edge they take in its tail.", "The rest of the states lies in shells that aren't named, such as most elements' outer s, or in no orbital, as between the atoms. Most metals' empty p shells aren't projected on, so their neighbours' counts and shares take in part of that weight.", "The empty d shell of Ba is projected on for the shares, and not for the counts.", "The d shell of Ba is wide enough to take in part of the neighbours' states, so its weight at the Fermi level can be too high.", "These states are calculated without spin–orbit coupling, which would split Au 5d and Ba 5p."], "structure": {"cell": {"a": 4.546, "b": 4.555, "c": 12.94}, "sites": [["Ba", "1a", 0, 0, 0], ["Ba", "1b", 0, 0.5, 0.4978], ["Ba", "1c", 0.5, 0, 0.7293], ["Ba", "1d", 0.5, 0.5, 0.2296], ["Cu", "1a", 0, 0, 0.3208], ["Cu", "1b", 0, 0.5, 0.8104], ["Cu", "1c", 0.5, 0, 0.4067], ["Au", "1d", 0.5, 0.5, 0.9218]], "relaxed_in": "r²SCAN", "starting_structure": "a calculated one from the Alexandria database"}, "values": {"filled_shells": {"Ba 5p": {"electrons_per_atom": 6.0, "centre_eV": -14.35, "lower_mark_eV": -14.6, "upper_mark_eV": -14.2}, "Cu 3d": {"electrons_per_atom": 9.9, "centre_eV": -2.82, "lower_mark_eV": -3.4, "upper_mark_eV": -2.3}, "Au 5d": {"electrons_per_atom": 9.8, "centre_eV": -4.8, "lower_mark_eV": -5.2, "upper_mark_eV": -4.1}}, "states_at_the_fermi_level_per_eV_per_atom": 0.71, "mean_states_per_eV_per_atom_in_ranges_from_the_fermi_level": {"−1.5 to 0 eV": 0.41, "−0.3 to 0 eV": 0.64, "0 to 0.3 eV": 0.75, "0 to 1.5 eV": 1.24}, "shares_at_the_fermi_level_percent": {"Ba 5d": 66, "Cu 3d": 3, "Au 5d": 1, "the rest": 31}, "states_at_the_fermi_level_per_eV_per_atom_of_its_element": {"Ba 5d": 0.93, "Cu 3d": 0.055, "Au 5d": 0.047}}, "ground_state": {"method": "r²SCAN", "program": "our DFT code", "energy_above_hull_meV_per_atom": 50, "magnetic_order": "none"}, "notes_on_the_results": {"notes": ["Within 1.5 eV of the Fermi level the density of states, per eV and atom and averaged over about 0.1 eV, is highest (1.71) at +0.80 eV. Within 1.5 eV of the Fermi level it is lowest (0.072) at −1.15 eV."]}, "run_times": {"this_property": ["Our DFT code, r²SCAN single point with density of states, 2 runs (8 atoms, 192 k-points, 1,125-point k-mesh for the density of states): 51 to 62 s each on 16 vCPUs (AMD EPYC).", "Of these, the runs added for the analysis of the shells (methods run: r²SCAN) used 17 vCPU-minutes.", "Of these, the runs added for the analysis of the Fermi level (methods run: r²SCAN) used 14 vCPU-minutes.", "A calculation may also rest on runs that weren't added for it."]}}